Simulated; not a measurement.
{"material": "amorphous SiO₂/largely crystalline HfO₂ with an oxide layer of 50% Ca and 50% U", "family": "dipole layers between amorphous silica and largely crystalline hafnia", "design": {"dopant": "U", "codopant": "Ca", "share": 50}, "added_cations_1e14_per_cm2": {"Ca": 3.63, "U": 3.63}, "method": "Learned potentials made this structure. NEP89 quenched the two films, and PET-MAD relaxed them, and then, with every mass set to 25 u, melted the middle of the stack at 5000 K, held it at 3200 K for 4.5 ps, cooled it to 1400 K in 9 ps and then to 100 K, and relaxed it. r²SCAN at 500 eV (PAW, Γ point, dipole correction) then relaxed it for up to 12 steps, towards 0.12 eV/Å. Atoms tagged 0 stayed where the potentials put them, and those tagged 2 moved as one body. The undoped stacks' and crystalline oxides' values were calculated beforehand in the DFT code, with the same PAW files. A threshold shift is the vacuum step of a blank, which is the same stack with a layer of HfO₂, less this stack's.", "check_against_measurements": "This method missed its check: for six elements, differences between mean shifts were 0.32 V off, where 0.25 was allowed and predicting no change gives 0.44. That supports a large change's direction, and not its size. The other quantities are unchecked. No measured shift was compared for Ca. No measured shift was compared for U.", "limits": "There is no silicon channel, gate metal or fixed charge, and the layer was put at the interface by hand. The potentials have no explicit long-range electrostatics. PET-MAD's energies favour large dipoles more than r²SCAN's do, so it probably exaggerates differences between layers. The slab's free faces can set its gap. The melt's height is fixed by an assumed volume for each oxide, which the added thickness mostly repeats.", "note": "This is one small glass. Its step scatters from glass to glass by 0.6 to 1.2 V, depending on the layer, so only the mean of many is a prediction. A state's shares are as the DFT code divides it among the atoms, and another division would give other shares.", "zero_of_the_shifts": "The blank only adds HfO₂ to HfO₂, which should shift nothing, yet its vacuum step lies 0.26 ± 0.05 V from that of the stack with no layer, for an unknown cause. So the zero of these shifts is unsure by about that much, and those from the blank were mostly more negative than the measured ones.", "threshold_shift_of_all_cells_V": {"mean": -0.321, "standard_error": 0.074, "cells": 124, "mean_from_the_stack_with_no_layer": -0.041}, "r2SCAN": {"vacuum_step_hafnia_less_silica_eV": -2.285, "slab_gap_eV": 0.463, "highest_filled_state_shares": {"O": 0.94, "Si": 0.03, "Hf": 0.0, "U": 0.0, "Ca": 0.03}, "lowest_empty_state_shares": {"O": 0.08, "Si": 0.0, "Hf": 0.0, "U": 0.92, "Ca": 0.0}, "threshold_shift_V": 0.645, "largest_force_left_eV_per_angstrom": 0.102, "dopants": {"Ca": {"effective_coordination_number": 4.05, "oxygen_bond_angstrom": 2.3, "share_of_its_oxygens_on_Si": 0.44, "share_of_its_oxygens_on_Hf": 0.5}, "U": {"effective_coordination_number": 3.59, "oxygen_bond_angstrom": 1.952, "share_of_its_oxygens_on_Si": 0.38, "share_of_its_oxygens_on_Hf": 0.25}}, "Si_O_Si_bridges": 37, "oxygens_on_one_Si": 23, "O_O_bonds": 0}, "HSE06_on_that_structure": {"vacuum_step_hafnia_less_silica_eV": -2.427, "slab_gap_eV": 1.981}, "structure_from_the_learned_potentials": {"cell_angstrom": [10.5, 10.5, 29.0], "elements": "O O Si O Si O Si O O O O Si O Si O O Si O O O O O O Si O O O O Si O O O Si Si Si O O Si O O Si O Si O O Si Si O O Si O Si Si O Si Si O O O O O O O O O O O Si O O Si Si O O Hf Hf O O O Hf Hf O O O O Hf Hf O Hf O Hf Hf O O O O O O O Hf Hf O O O O O O O O O Hf Hf O O O Hf Hf O O Hf O Hf O O O O Hf O Hf Hf O Hf Hf O O O O O Hf O Hf O O O U O O Ca O Ca O O O O O U U U O O O O O Ca O O O Ca", "tags": "000011001110110101010000001100001000010110110011101011110100011001001010111221221112122122212111212211112111122112121222212221112221122212121221111111111111111111111111", "positions_angstrom": [[2.664, 7.051, 7.326], [5.564, 3.476, 7.797], [6.219, 0.589, 6.827], [2.446, 10.055, 8.737], [3.644, 5.663, 12.772], [3.335, 7.093, 15.853], [6.163, 3.412, 6.296], [1.375, 8.033, 5.293], [4.683, 3.35, 10.19], [10.031, 8.025, 11.933], [8.789, 1.893, 14.69], [8.824, 4.387, 7.114], [1.165, 5.27, 14.64], [3.196, 10.5, 17.168], [7.292, 1.156, 7.939], [0.65, 5.736, 10.969], [5.41, 6.345, 5.803], [4.082, 7.149, 9.662], [6.736, 7.254, 5.494], [7.338, 4.677, 12.07], [0.376, 8.959, 7.544], [8.032, 5.595, 7.794], [9.531, 3.603, 8.355], [0.558, 3.048, 8.377], [3.46, 4.846, 8.375], [6.916, 9.828, 6.092], [6.511, 3.135, 14.066], [6.661, 0.55, 14.999], [0.179, 8.973, 5.946], [4.008, 6.889, 5.109], [3.392, 2.081, 8.397], [5.607, 4.732, 5.479], [1.315, 4.292, 11.219], [7.649, 8.38, 6.284], [3.836, 6.4, 8.253], [9.908, 4.815, 5.974], [5.872, 1.86, 5.83], [6.301, 6.87, 18.988], [5.21, 6.528, 7.402], [1.165, 8.062, 9.869], [7.179, 2.089, 15.099], [7.77, 8.082, 7.895], [5.344, 7.189, 10.679], [9.242, 6.963, 9.713], [9.162, 8.438, 5.647], [3.307, 0.58, 7.775], [7.901, 6.783, 8.857], [1.8, 10.042, 16.44], [2.299, 9.317, 13.972], [0.934, 4.253, 5.868], [2.797, 4.511, 11.915], [4.21, 3.451, 8.661], [9.571, 0.417, 14.788], [6.947, 5.384, 18.474], [0.939, 9.451, 9.0], [9.231, 8.231, 13.312], [0.987, 2.714, 5.247], [8.952, 9.842, 13.68], [1.383, 4.032, 7.398], [1.86, 5.415, 5.235], [4.829, 0.07, 7.523], [1.154, 3.311, 9.912], [10.344, 10.336, 9.732], [2.594, 0.757, 6.32], [7.766, 3.491, 6.315], [6.671, 6.665, 9.896], [0.278, 0.039, 5.439], [2.464, 6.873, 5.706], [9.619, 10.359, 16.281], [0.528, 1.597, 7.628], [0.051, 7.199, 10.627], [1.073, 1.298, 6.098], [7.756, 3.207, 19.556], [5.135, 6.926, 20.252], [8.681, 5.147, 19.8], [2.499, 8.618, 23.47], [1.029, 8.621, 22.077], [7.755, 7.548, 13.28], [9.0, 8.629, 21.87], [2.501, 1.616, 23.47], [3.718, 8.507, 19.615], [0.82, 7.132, 16.685], [9.88, 5.162, 18.18], [1.354, 10.369, 23.891], [7.751, 0.111, 19.253], [2.5, 5.114, 23.468], [10.417, 3.367, 22.355], [1.987, 5.193, 18.193], [7.754, 5.119, 23.454], [3.798, 6.866, 23.84], [5.163, 6.868, 22.364], [0.4, 10.182, 17.936], [3.797, 10.367, 23.845], [4.972, 3.481, 20.159], [4.424, 0.67, 12.979], [10.166, 6.761, 20.245], [9.0, 1.618, 21.872], [2.44, 3.27, 19.677], [1.032, 5.116, 22.072], [5.161, 10.368, 22.367], [3.551, 5.031, 19.522], [4.53, 10.299, 20.3], [1.805, 8.877, 18.915], [0.522, 3.264, 16.352], [3.746, 8.622, 21.884], [6.916, 8.294, 18.404], [9.768, 8.482, 18.253], [8.922, 4.8, 14.568], [2.531, 0.929, 18.364], [6.276, 8.619, 22.071], [5.164, 3.367, 22.364], [8.979, 1.564, 19.804], [10.19, 3.479, 20.212], [6.278, 1.616, 22.078], [2.537, 2.525, 14.257], [10.419, 6.868, 22.353], [8.526, 8.748, 19.762], [9.051, 6.871, 23.822], [6.607, 10.366, 23.889], [7.753, 8.619, 23.456], [9.004, 5.12, 21.869], [6.183, 3.338, 18.265], [1.353, 3.368, 23.891], [9.049, 10.371, 23.833], [3.75, 1.615, 21.884], [5.278, 1.581, 18.399], [0.958, 6.985, 18.661], [5.374, 8.679, 14.258], [7.755, 1.617, 23.46], [10.415, 10.371, 22.357], [3.798, 3.364, 23.84], [4.642, 5.805, 16.228], [3.843, 1.674, 19.756], [6.278, 5.119, 22.07], [6.608, 3.372, 23.885], [1.356, 6.865, 23.886], [7.623, 6.888, 20.169], [9.048, 3.37, 23.826], [1.68, 7.344, 14.827], [3.75, 5.114, 21.884], [0.771, 3.573, 18.45], [1.032, 1.619, 22.075], [6.609, 6.87, 23.884], [10.133, 10.314, 20.198], [7.002, 5.335, 13.702], [4.498, 5.132, 14.104], [0.48, 1.038, 14.239], [9.252, 6.45, 16.248], [6.619, 5.984, 15.517], [5.473, 2.537, 11.912], [4.478, 4.305, 17.614], [4.898, 6.812, 17.988], [10.341, 1.65, 18.324], [4.198, 9.413, 17.81], [0.428, 3.552, 12.426], [6.163, 9.786, 13.093], [2.668, 0.641, 14.202], [0.313, 3.527, 14.452], [6.935, 0.505, 11.891], [2.606, 6.781, 19.956], [5.648, 8.64, 11.316], [7.086, 2.642, 16.62], [2.646, 6.842, 13.116], [6.317, 10.302, 17.358], [10.126, 7.675, 14.508], [4.988, 6.149, 11.909], [3.972, 0.72, 15.955], [8.22, 0.057, 9.484]]}, "structure_after_r2SCAN": {"cell_angstrom": [10.5, 10.5, 29.0], "elements": "O O Si O Si O Si O O O O Si O Si O O Si O O O O O O Si O O O O Si O O O Si Si Si O O Si O O Si O Si O O Si Si O O Si O Si Si O Si Si O O O O O O O O O O O Si O O Si Si O O Hf Hf O O O Hf Hf O O O O Hf Hf O Hf O Hf Hf O O O O O O O Hf Hf O O O O O O O O O Hf Hf O O O Hf Hf O O Hf O Hf O O O O Hf O Hf Hf O Hf Hf O O O O O Hf O Hf O O O U O O Ca O Ca O O O O O U U U O O O O O Ca O O O Ca", "tags": "000011001110110101010000001100001000010110110011101011110100011001001010111221221112122122212111212211112111122112121222212221112221122212121221111111111111111111111111", "positions_angstrom": [[2.664, 7.051, 7.326], [5.564, 3.476, 7.797], [6.219, 0.589, 6.827], [2.446, 10.055, 8.737], [3.62, 5.472, 12.692], [3.223, 6.662, 15.756], [6.163, 3.412, 6.296], [1.375, 8.033, 5.293], [4.672, 3.364, 10.187], [10.174, 7.881, 11.907], [8.78, 1.615, 14.511], [8.824, 4.387, 7.114], [1.087, 4.947, 14.365], [3.025, 9.916, 16.622], [7.292, 1.156, 7.939], [0.635, 5.64, 10.78], [5.41, 6.345, 5.803], [4.048, 7.102, 9.68], [6.736, 7.254, 5.494], [7.334, 4.422, 11.815], [0.376, 8.959, 7.544], [8.032, 5.595, 7.794], [9.531, 3.603, 8.355], [0.558, 3.048, 8.377], [3.46, 4.846, 8.375], [6.916, 9.828, 6.092], [6.543, 2.871, 13.77], [6.602, 0.35, 14.85], [0.179, 8.973, 5.946], [4.008, 6.889, 5.109], [3.392, 2.081, 8.397], [5.607, 4.732, 5.479], [1.281, 4.218, 11.11], [7.649, 8.38, 6.284], [3.836, 6.4, 8.253], [9.908, 4.815, 5.974], [5.872, 1.86, 5.83], [6.321, 6.394, 18.672], [5.21, 6.528, 7.402], [1.219, 7.997, 9.794], [7.166, 1.87, 14.87], [7.77, 8.082, 7.895], [5.329, 7.055, 10.651], [9.221, 7.012, 9.702], [9.162, 8.438, 5.647], [3.307, 0.58, 7.775], [7.893, 6.771, 8.847], [1.69, 9.116, 16.079], [2.256, 9.132, 13.494], [0.934, 4.253, 5.868], [2.734, 4.408, 11.806], [4.21, 3.451, 8.661], [9.55, 0.134, 14.584], [6.876, 4.897, 18.141], [0.967, 9.417, 8.993], [9.216, 7.97, 13.184], [0.987, 2.714, 5.247], [8.854, 9.575, 13.515], [1.383, 4.032, 7.398], [1.86, 5.415, 5.235], [4.829, 0.07, 7.523], [1.201, 3.189, 9.862], [10.402, 10.272, 9.793], [2.594, 0.757, 6.32], [7.766, 3.491, 6.315], [6.664, 6.583, 9.872], [0.278, 0.039, 5.439], [2.464, 6.873, 5.706], [9.603, 9.991, 16.034], [0.528, 1.597, 7.628], [0.097, 7.137, 10.531], [1.073, 1.298, 6.098], [7.622, 2.668, 19.27], [5.133, 6.351, 19.895], [8.599, 4.593, 19.462], [2.437, 8.032, 23.111], [0.966, 8.035, 21.718], [7.765, 7.264, 13.015], [8.937, 8.043, 21.51], [2.439, 1.03, 23.111], [3.762, 7.919, 19.121], [0.725, 6.481, 16.434], [9.727, 4.548, 17.827], [1.291, 9.784, 23.532], [7.654, -0.432, 18.961], [2.438, 4.528, 23.109], [10.354, 2.782, 21.996], [1.842, 4.611, 18.001], [7.691, 4.534, 23.095], [3.736, 6.281, 23.481], [5.101, 6.283, 22.005], [0.384, 9.67, 17.662], [3.735, 9.782, 23.486], [4.846, 2.84, 19.832], [4.514, 0.49, 12.659], [10.124, 6.172, 19.897], [8.938, 1.033, 21.513], [2.319, 2.586, 19.323], [0.97, 4.531, 21.712], [5.099, 9.782, 22.008], [3.38, 4.374, 19.31], [4.51, 9.713, 19.875], [1.82, 8.331, 18.608], [0.6, 2.817, 16.024], [3.683, 8.036, 21.525], [7.051, 7.746, 18.005], [9.777, 7.949, 17.92], [8.845, 4.543, 14.301], [2.348, 0.328, 17.851], [6.213, 8.034, 21.712], [5.102, 2.782, 22.005], [8.866, 1.04, 19.467], [10.081, 2.915, 19.88], [6.215, 1.031, 21.719], [2.439, 2.303, 13.669], [10.356, 6.283, 21.994], [8.518, 8.225, 19.423], [8.988, 6.286, 23.463], [6.545, 9.781, 23.53], [7.69, 8.034, 23.097], [8.941, 4.535, 21.51], [6.053, 2.892, 18.007], [1.291, 2.783, 23.532], [8.986, 9.786, 23.474], [3.687, 1.03, 21.525], [5.134, 1.118, 17.918], [0.944, 6.459, 18.385], [5.463, 8.511, 14.151], [7.693, 1.032, 23.101], [10.353, 9.786, 21.998], [3.735, 2.778, 23.481], [4.631, 5.481, 16.018], [3.74, 1.03, 19.317], [6.215, 4.534, 21.711], [6.546, 2.786, 23.526], [1.293, 6.28, 23.526], [7.605, 6.376, 19.854], [8.986, 2.784, 23.466], [1.612, 7.207, 14.771], [3.687, 4.529, 21.525], [0.64, 3.014, 18.112], [0.969, 1.034, 21.716], [6.547, 6.285, 23.525], [10.082, 9.775, 19.822], [6.983, 5.089, 13.446], [4.47, 4.833, 13.963], [0.452, 0.731, 13.989], [9.049, 6.163, 16.125], [6.611, 5.744, 15.252], [5.743, 2.293, 11.575], [4.399, 4.017, 17.453], [4.965, 6.622, 17.643], [10.224, 1.124, 17.996], [4.146, 9.005, 17.315], [0.265, 3.455, 12.195], [6.252, 9.599, 12.954], [2.59, 0.44, 13.498], [0.25, 3.257, 14.188], [7.059, 0.266, 11.702], [2.637, 6.242, 19.59], [5.601, 8.509, 11.269], [7.045, 2.503, 16.34], [2.64, 6.649, 13.101], [6.271, 9.766, 17.036], [10.039, 7.428, 14.435], [4.991, 6.001, 11.874], [3.55, 0.326, 15.409], [8.293, -0.09, 9.34]]}, "run_times": ["melt and quench of 2 cells with the learned potential PET-MAD, 64 runs (168 atoms): 3,967 to 7,503 s each on 4 vCPUs (AMD EPYC).", "r²SCAN relaxation, 128 runs (168 atoms): 435 to 2,648 s each on 16 vCPUs (AMD EPYC, Intel Xeon).", "HSE06 single point, 4 runs (168 atoms): 721 to 2,052 s each on 16 vCPUs (AMD EPYC, Intel Xeon)."]}